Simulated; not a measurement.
{"formula": "ZrSn2", "space_group": "Fddd", "property": "dilute substitutional solute", "of": {"solute": "V"}, "method": {"name": "r²SCAN supercell, relaxed in a fixed cell and corrected for its strain", "program": "dft", "known_error": "In pure non-magnetic metals, plain r²SCAN missed 22 measured heats of solution by 0.13 eV on average and up to 0.5, 32 changes of volume by 0.6 Å³ and up to 3.8, with transition metals' the worst, and 18 bindings with a vacancy by 0.07 eV and up to 0.2, and all three heats at saturation were 0.3 to 0.7 eV too high; no compound was checked."}, "notes": ["One atom of V took the place of one of Zr or Sn in a supercell of 48 atoms that repeats every 11.2 Å, and the atoms were relaxed in the fixed cell. Each of two unlike sites was calculated.", "The values leave out spin–orbit coupling."], "caution": "The crystal's structure or ground state is in some doubt; see the notes after the results.", "structure": {"origin_choice": 2, "cell": {"a": 5.692, "b": 9.658, "c": 9.952}, "sites": [["Zr", "8a", 0.125, 0.125, 0.125], ["Sn", "16f", 0.125, 0.456, 0.125]], "relaxed_in": "r²SCAN", "starting_structure": "a calculated one from the Materials Project"}, "values": {"replaces": "Zr", "heat_of_solution_from_its_element_eV": 0.65, "chemical_potential_of_the_replaced_atom_for_that_heat_from_its_element_eV": -1.31, "heat_of_solution_at_saturation_eV": 0.96, "change_of_volume_Å3_per_solute_atom": -5.7, "solute_moment_μB": 2.2}, "ground_state": {"method": "r²SCAN", "program": "dft", "energy_above_hull_meV_per_atom": 0, "magnetic_order": "none"}, "notes_on_the_results": {"notes": ["Its heat of solution on Zr is 0.65 eV, counted from bcc V (space group Im-3m). That is for the growth of the host that favours the solute most, with a chemical potential, counted from the element at 0 K, of −1.31 eV for Zr, in equilibrium with elemental Sn. The heat would be 1.34 eV on Sn, in the growth that favours each. So those differences needn't be site preferences. The V prefers the site of Zr to that of Sn by 0.80 eV where the host is grown poorest in Zr, and the site of Zr to that of Sn by 0.46 eV where it is poorest in Sn. At saturation the heat on Zr is 0.96 eV, with chemical potentials, counted from the elements at 0 K, of −0.31 eV for V and −1.31 eV for Zr, in equilibrium with elemental Sn and solid ZrV₆Sn₆ (structure by analogy). That heat depends on how stable solid ZrV₆Sn₆ really is, for which only a predicted structure was used. The higher the heat at saturation, the less dissolves.", "With the V on Zr, relaxing moves the nearest atoms: 10 Sn by 0.03 Å inwards on average. The V stays on the site, and as nearest neighbours has 10 Sn at 2.90 to 3.29 Å. By the cell's stress and the host's bulk modulus, each atom of V would shrink the crystal by 5.7 Å³, or 25% of a mean atom's volume. The V has a moment of 2.17 μB. A real solute's may fluctuate or be screened, which this calculation can't show, and its size and heat depend on it. The cell has a net moment of 1.32 μB, along the solute's.", "On Sn the V would change the volume by −3.6 Å³, has a moment of 2.30 μB, and has 5 Sn at 2.93 to 3.42 Å and 5 Zr at 2.94 to 3.46 Å.", "No site between the atoms was calculated. Each cell was relaxed again after the V had been pushed 0.3 Å off its place, so that no symmetry could hold it. That gained no more than 0.02 eV. A lower form may still have been missed. Zero-point motion and the entropy of vibrations are left out.", "The remaining notes are on the crystal's structure and ground state.", "Learned potentials relaxed some other structures of this formula and put them higher, and DFT didn't calculate them, so one may still be lower."]}, "run_times": {"this_property": ["Choice of a supercell: 3 s on 16 vCPUs (AMD EPYC).", "r²SCAN single point, 3 runs (6 atoms, 10×10×10 k-mesh): 19 s each on 4 vCPUs, summing to 57 s.", "r²SCAN single point, 4 runs (48 atoms, spin-polarised): from 38 s (16 k-points) to 5.0 min (5×5×5 k-mesh) on 16 vCPUs (AMD EPYC), summing to 10 min.", "r²SCAN relaxation in a fixed cell, 8 runs (48 atoms, 16 k-points): from 26 s (4 steps) to 2.8 min (spin-polarised, 6 steps) on 16 vCPUs (AMD EPYC), summing to 11 min.", "Together these used 5.6 vCPU-hours.", "Its runs, timed or not, include those on the perfect crystal, but not any shared ones behind its elements' energies and its competing phases."]}}